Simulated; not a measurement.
{"formula": "Hf3VRu2", "space_group": "P4/mmm", "property": "altermagnetism and spin splitting", "method": {"name": "r²SCAN", "program": "dft", "known_error": "Its classing of a given order agreed with a second analysis for all 137 antiferromagnets in our tests, so it is as sure as the calculated order and structure."}, "notes": ["In the calculated order, spins are opposed in all of the V–V pairs at 3.26 Å and in none at 4.61 Å. The real crystal's pattern can be another.", "The values leave out spin–orbit coupling.", "The remaining notes are on the crystal's structure and ground state.", "r²SCAN can give a metal moments that are too large, or that the real one lacks, and can choose the wrong order."], "structure": {"cell": {"a": 3.259, "c": 9.858}, "sites": [["Hf", "1a", 0, 0, 0], ["Hf", "2g", 0, 0, 0.3252], ["V", "1d", 0.5, 0.5, 0.5], ["Ru", "2h", 0.5, 0.5, 0.1638]], "relaxed_in": "r²SCAN", "starting_structure": "a calculated one from the Alexandria database"}, "values": {"is_altermagnet": false, "largest_spin_moment_within_a_sphere_μB": 2.38}, "ground_state": {"method": "r²SCAN", "program": "dft", "energy_above_hull_meV_per_atom": 0, "magnetic_order": "antiferromagnetic"}, "notes_on_the_results": {"notes": ["It isn't an altermagnet, since a translation takes one spin's atoms to the other's, which makes the two spins' bands the same at every k-point. None of the orders that were searched is one."]}}